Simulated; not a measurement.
{"property": "formation energy and charge levels of a defect in a 2D semiconductor or insulator", "host": "monolayer WSe₂ (2H)", "formula": "WSe2", "defect": "an interstitial of Ru inside the layer", "symbol": "Ru_i", "series": ["Interstitials in monolayer WSe₂, with what is put in changing", "Monolayers with Ru as an interstitial, with the host changing"], "method": "Plane-wave PAW DFT in our DFT code, on a free-standing monolayer that repeats only in its plane, with no symmetry and no vibrations. r²SCAN+rVV10 made 116 rough relaxations in a cell of 48 sites at one k-point, from different sites, remade bonds, random moves and net spins, and from the lowest neutral shapes among 120 relaxations in the learned potential PET-MAD and in another. r²SCAN+rVV10 relaxed the lowest few at each charge in the main cell of 108 sites at Γ, and HSE06, which has no dispersion here, relaxed the lowest few of those, and each charge's shape at the next. r²SCAN+rVV10 also tried HSE06's lowest. rev-vdW-DF2 relaxed only r²SCAN+rVV10's lowest, or failing that HSE06's. Each of these three functionals has its own lattice, which is held. Forces were brought under 0.025 eV/Å. The charges from −2 to +2 were tried. The screened hybrid is a single point on HSE06's structure. It is r²SCAN with a share of exact exchange that follows the sheet's calculated screening, from 6% at short range to 100% at long range. Spin–orbit coupling is only in the values that name it, which are single points with any moment along the normal. Each listed charge's lowest state in the main cell was tested by our DFT code's search for lower electronic states. A charged cell is corrected to a lone defect by our own form of the dielectric-slab correction (after Komsa and others, Phys. Rev. X 4, 031044), with r²SCAN+rVV10's static polarisabilities and the far atoms' potentials.", "lab_check_and_known_error": "This kind missed its lab check for levels, sites and ionisation energies, and passed it for the type of doping. The levels were measured by tunnelling in Mo and W dichalcogenides on substrates, while these sheets are free, and are themselves uncertain by 0.1 to 0.35 eV. With spin–orbit shifts added, HSE06's one-electron levels missed 21 measured depths by 0.30 eV on average (14% of the gap, against a mark of 10%), mostly by being shallower, and ordered 87% of clearly different pairs rightly. Its charge transition levels missed 12 by 0.29 eV (15%), the screened hybrid's by 0.27 (14%), and both ordered only 55% rightly. HSE06 had the measured type of doping in 24 of 26 cases, and the site, shape or spin in 10 of 14, some of them measured on thicker crystals, and two hosts' ionisation energies missed by 3% on average. Before doubtful measurements were set aside those were 25 of 29, 10 of 15 and, for three hosts, 6%. No formation energy was checked against a measurement. In r²SCAN+rVV10, and mostly in Mo and W dichalcogenides, a cell about twice as large moved formation energies and levels by 0.02 eV on average (under 1% of the mean energy or gap), though a shallow carrier's can move by 0.2. In that functional VASP repeated 49 formation energies to 0.02 eV on average (0.7% of their mean size), and 99 levels to under 0.01 eV (0.3% of the gap). In 59 cases from across this kind, a search with three times the starts found an HSE06 state that was over 0.1 eV lower (4% of a typical gap) at 10 of 195 charges, by up to 0.85 eV, though at none in a Mo or W dichalcogenide.", "definitions": "A defect counts as named while its guests stay near their sites and no other atom leaves its own by most of a bond. Other defects of the same atoms, such as swaps, weren't searched in full. Charge transition levels are thermodynamic, between the lowest shapes and spins found at each charge, and include the weakly screened energy of charging a sheet in vacuum. Of the band gaps, only the screened hybrid's and G₀W₀'s have that energy too, so a level just beyond another method's edge (a negative depth) can be inside a free sheet's gap. The screened hybrid's depths can be a few tenths of an eV too large, as its gap is mostly wider than G₀W₀'s and lacks spin–orbit coupling. A substrate or a dielectric would narrow the gap, and make donors and acceptors shallower. A carrier spreads over the cell if its mean weight on the outer half of the atoms is over 60% of that on all. A charge that is only such a carrier isn't counted, and a method that doesn't hold a charge has no value for its levels. A defect that is positive at mid-gap acts as a donor, and one that is negative as an acceptor, while a neutral one may still be a deep trap. There two charges are given where a level lies within 0.1 eV, and a neutral defect's spread carrier counts as given up. The screening length is 2π times the in-plane polarisability. One-electron levels are Kohn–Sham eigenvalues above that method's valence band, aligned by the far atoms with no charge correction. They're among the ten bands on either side of the last filled one, less those that spread over the cell. Without spin or spin–orbit coupling each holds two electrons. HSE06's solid reservoirs have r²SCAN+rVV10's cells, which are scaled to its own minimum unless they hold layers, chains or molecules. In a limit that is rich in one of the host's elements, the monolayer sets the other's, and no further compound is considered. A method in which the monolayer is unstable against its elements has no such limits. Heights count from the bent sheet, and nearest atoms are in Å from the defect's middle, with z along the normal. Moments are Hirshfeld's. A small v is a vacancy.", "notes": ["HSE06 suits metals poorly, so its formation energies that rest on metallic Ru are less sure, though the levels don't rest on that. In HSE06, r²SCAN+rVV10 and rev-vdW-DF2 that metal has a cohesion of about 5.3, 6.7 and 7.2 eV an atom.", "In HSE06 and r²SCAN+rVV10 neutral Ru_i is metastable, since the same atoms are lower as another defect, which is described at the end. No barrier between them was calculated, and no other neutral value is of that form.", "In HSE06 the level to the charge +2 lies well inside the valence band, and isn't listed.", "In HSE06 the level to the charge -2 lies well inside the conduction band, and isn't listed."], "host_values": {"lattice_constants_Å": {"HSE06": [3.287], "r²SCAN+rVV10": [3.299], "rev-vdW-DF2": [3.304]}, "bonds_in_HSE06_Å": {"W–Se": [2.52]}, "band_gap_eV": {"HSE06": 2.08, "screened hybrid": 2.58, "r²SCAN+rVV10": 1.7, "rev-vdW-DF2": 1.6, "r²SCAN+rVV10 with spin–orbit coupling": 1.41, "G₀W₀ from r²SCAN, on HSE06's structure": 2.35}, "valence_band_from_the_vacuum_eV": {"HSE06": -5.47, "screened hybrid": -5.77, "r²SCAN+rVV10": -5.34, "rev-vdW-DF2": -5.31, "r²SCAN+rVV10 with spin–orbit coupling": -5.09}, "static_screening_length_in_r²SCAN+rVV10_Å": 44.1, "formation_energy_eV_per_formula_unit": {"HSE06": -1.94, "r²SCAN+rVV10": -1.62, "rev-vdW-DF2": -1.48}}, "formation_energy_when_neutral_eV": {"caution": "Some of these results are doubtful; see the notes after them.", "from hcp Ru": {"HSE06": 4.65, "r²SCAN+rVV10": 4.79, "rev-vdW-DF2": 4.62}, "notes_on_the_results": {"caution": ["At the charge 0 the same atoms were 0.5 eV lower as another defect, in HSE06, which isn't counted."]}}, "energy_released_as_the_free_neutral_atom_joins_the_sheet_eV": {"HSE06": 0.63, "r²SCAN+rVV10": 1.88, "rev-vdW-DF2": 2.54}, "charge_with_the_Fermi_level_at_mid_gap": {"HSE06": "0", "screened hybrid": "0", "r²SCAN+rVV10": "0", "rev-vdW-DF2": "0"}, "charges_stable_within_the_gap": {"HSE06": [1, 0, -1], "screened hybrid": [1, 0, -1]}, "charge_transition_levels": [{"transition": "(+1/0)", "caution": "Some of these results are doubtful; see the notes after them.", "from_the_vacuum_eV": {"HSE06": -5.27, "screened hybrid": -5.38, "r²SCAN+rVV10": -5.29, "rev-vdW-DF2": -5.44, "r²SCAN+rVV10 with spin–orbit coupling": -5.18}, "above_the_valence_band_eV": {"HSE06": 0.21, "screened hybrid": 0.38, "r²SCAN+rVV10": 0.05, "rev-vdW-DF2": -0.12, "r²SCAN+rVV10 with spin–orbit coupling": -0.09}, "below_the_conduction_band_eV": {"HSE06": 1.87, "screened hybrid": 2.19, "r²SCAN+rVV10": 1.65, "rev-vdW-DF2": 1.72, "r²SCAN+rVV10 with spin–orbit coupling": 1.51}, "notes_on_the_results": {"caution": ["At the charge +1 the same atoms were 0.7 eV lower as another defect, in r²SCAN+rVV10's rough search, which isn't counted. At the charge 0 the same atoms were 0.5 eV lower as another defect, in HSE06, which isn't counted."]}}, {"transition": "(0/-1)", "caution": "Some of these results are doubtful; see the notes after them.", "from_the_vacuum_eV": {"HSE06": -4.21, "screened hybrid": -4.19, "r²SCAN+rVV10": -4.19, "rev-vdW-DF2": -4.18, "r²SCAN+rVV10 with spin–orbit coupling": -4.16}, "above_the_valence_band_eV": {"HSE06": 1.27, "screened hybrid": 1.57, "r²SCAN+rVV10": 1.16, "rev-vdW-DF2": 1.14, "r²SCAN+rVV10 with spin–orbit coupling": 0.93}, "below_the_conduction_band_eV": {"HSE06": 0.81, "screened hybrid": 1.0, "r²SCAN+rVV10": 0.54, "rev-vdW-DF2": 0.46, "r²SCAN+rVV10 with spin–orbit coupling": 0.48}, "notes_on_the_results": {"caution": ["At the charge 0 the same atoms were 0.5 eV lower as another defect, in HSE06, which isn't counted. At the charge -1 the same atoms were 0.6 eV lower as another defect, in r²SCAN+rVV10's rough search, which isn't counted."]}}], "agreement_of_the_methods": "HSE06, r²SCAN+rVV10 and rev-vdW-DF2 agree on the sign of the formation energy from the elements, and span 0.17 eV, or 4% of the largest. HSE06, screened hybrid, r²SCAN+rVV10 and rev-vdW-DF2 agree on its charge at mid-gap. From the vacuum, the 4 functionals' (+1/0) levels span 0.17 eV, or 8% of HSE06's gap. From the vacuum, the 4 functionals' (0/-1) levels span 0.03 eV, or 1% of HSE06's gap.", "states": [{"charge": 1, "method": "HSE06", "net_spin_μB": 1, "structure": "One W lies in the sheet's middle plane, in a hollow, with 1 Ru at 2.33 Å, 6 Se at 2.49 (×2), 2.63 (×2) and 2.73 (×2) Å and 4 W at 2.54, 2.56, 3.64 and 3.83 Å. One Ru lies 1.18 Å sideways from a site of W, with 4 W at 2.33, 2.61, 2.64 and 3.54 Å and 6 Se at 2.41 (×2), 2.55 (×2) and 3.07 (×2) Å. From it, that site's other neighbours are 2 Se at 3.72 Å.", "largest_moments_μB": ["W 0.35", "W 0.32", "W 0.06"], "Bader_charges_e": ["W +1.09", "Ru -0.02"], "one_electron_levels_in_the_gap_eV": {"HSE06": ["0.14: up, filled, 68% on W, 31% on Se", "1.14: up, empty, 55% on W, 31% on Se, 14% on Ru", "1.61: up, empty, 67% on W, 30% on Se", "2.04: up, empty, 65% on W, 33% on Se", "0.88: down, empty, 64% on W, 31% on Se, 5% on Ru", "1.33: down, empty, 58% on W, 32% on Se, 10% on Ru", "1.75: down, empty, 69% on W, 29% on Se"], "r²SCAN+rVV10 with spin–orbit coupling": ["0.34: empty", "0.62: empty", "0.74: empty", "1.06: empty", "1.14: empty"]}, "charge_correction_eV": 0.74, "nearest_atoms": ["W -1.21 0.25 0.00", "Ru 1.12 0.16 0.00", "Se 1.90 -1.41 1.66", "Se 1.90 -1.41 -1.66", "Se -1.76 -1.48 1.70", "Se -1.76 -1.48 -1.70", "W -3.56 -0.70 0.00", "Se 0.11 1.75 1.71", "Se 0.11 1.75 -1.71", "W -1.53 2.80 0.00", "W 1.75 2.69 0.00", "W 3.65 -0.59 0.00", "Se -3.12 1.40 1.58", "Se -3.12 1.40 -1.58", "Se 3.40 1.46 1.59", "Se 3.40 1.46 -1.59", "W 1.80 -3.31 0.00", "W -1.66 -3.35 0.00"], "next_states_found": [{"higher_by_eV": {"HSE06": 0.02}, "net_spin_μB": 1, "structure": "One Ru lies 1.55 Å from the sheet's middle plane, in a hollow, with 3 W at 2.23 and 2.92 (×2) Å and 4 Se at 2.34 (×2), 2.68 and 2.74 Å. Of the host's atoms, these have drawn apart: Se–W from 2.52 to 3.52 Å (×2). The sheet bends by 0.2 Å across the cell."}]}, {"charge": 0, "method": "HSE06", "net_spin_μB": 0, "structure": "One Ru lies 1.42 Å from the sheet's middle plane, in a hollow, with 3 W at 2.17 and 2.83 (×2) Å and 4 Se at 2.33 (×2), 2.78 and 3.03 Å. Of the host's atoms, these have drawn apart: Se–W from 2.52 to 3.49 Å and Se–W from 2.52 to 3.50 Å. The sheet bends by 0.2 Å across the cell.", "Bader_charges_e": ["Ru -0.13"], "one_electron_levels_in_the_gap_eV": {"HSE06": ["0.15: filled, 49% on W, 35% on Se, 16% on Ru", "1.29: empty, 42% on W, 31% on Ru, 28% on Se"], "r²SCAN+rVV10 with spin–orbit coupling": ["0.02 (×2): filled", "0.69 (×2): empty"]}, "nearest_atoms": ["Ru 0.00 0.00 -1.52", "W -1.17 -0.68 0.17", "Se -1.10 1.97 -2.11", "Se 1.16 -1.94 -2.11", "Se 2.39 1.38 -1.91", "W 2.47 -0.68 -0.32", "W 0.65 2.48 -0.32", "Se -2.62 -1.51 -1.67", "Se 0.79 -1.52 1.48", "Se -0.92 1.44 1.48", "W 0.76 -3.48 -0.10", "W -2.63 2.40 -0.10", "Se 2.26 1.31 1.31"], "next_states_found": [{"higher_by_eV": {"HSE06": 0.1}, "net_spin_μB": 0, "structure": "One W lies in the sheet's middle plane, in a hollow, with 1 Ru at 2.32 Å, 6 Se at 2.48 (×2), 2.63 (×2) and 2.71 (×2) Å and 4 W at 2.53, 2.55, 3.59 and 3.85 Å. One Ru lies 1.08 Å sideways from a site of W, with 4 W at 2.32, 2.67 (×2) and 3.38 Å and 4 Se at 2.38 (×2) and 2.55 (×2) Å. From it, that site's other neighbours are 2 Se at 3.67 Å."}, {"higher_by_eV": {"HSE06": 0.2}, "net_spin_μB": 2, "structure": "One Ru lies 1.52 Å from the sheet's middle plane, in a hollow, with 3 W at 2.22 and 2.81 (×2) Å and 4 Se at 2.34 (×2), 2.56 and 3.14 Å. Of the host's atoms, these have drawn apart: Se–W from 2.52 to 3.44 Å (×2). The sheet bends by 0.2 Å across the cell."}]}, {"charge": -1, "method": "HSE06", "net_spin_μB": 1, "structure": "One Ru lies 1.35 Å from the sheet's middle plane, in a hollow, with 3 W at 2.16 and 2.76 (×2) Å and 3 Se at 2.34 (×2) and 2.68 Å. Of the host's atoms, these have drawn apart: Se–W from 2.52 to 3.47 Å (×2). The sheet bends by 0.2 Å across the cell.", "largest_moments_μB": ["Ru 0.60", "W 0.12", "W 0.12"], "Bader_charges_e": ["Ru -0.14"], "one_electron_levels_in_the_gap_eV": {"HSE06": ["0.13: up, filled, 59% on W, 34% on Se, 7% on Ru", "0.26: up, filled, 47% on W, 37% on Se, 16% on Ru", "0.62: up, filled, 49% on W, 30% on Se, 21% on Ru", "0.18: down, filled, 50% on W, 39% on Se, 11% on Ru", "0.40: down, filled, 48% on W, 35% on Se, 17% on Ru", "1.89: down, empty, 37% on Ru, 37% on W, 26% on Se"], "r²SCAN+rVV10 with spin–orbit coupling": ["0.15: filled", "0.24: filled", "0.52: filled", "1.16: empty"]}, "charge_correction_eV": 0.75, "nearest_atoms": ["Ru 0.00 0.00 -1.47", "W -1.28 -0.74 0.10", "Se -1.20 1.89 -2.16", "Se 1.03 -1.99 -2.16", "Se 2.29 1.32 -1.90", "W 2.39 -0.75 -0.32", "W 0.55 2.44 -0.33", "Se -2.80 -1.61 -1.66", "Se -1.03 1.36 1.44", "Se 0.66 -1.58 1.44", "Se 2.14 1.24 1.30", "W -2.74 2.32 -0.14", "W 0.64 -3.53 -0.14"]}], "lowest_neutral_shapes_of_the_search": [{"method": "r²SCAN+rVV10, roughly, in the small cell", "above_the_lowest_eV": 0.0, "net_spin_μB": 0, "structure": "One Ru lies 1.37 Å from the sheet's middle plane, in a hollow, with 3 W at 2.18, 2.80 and 2.82 Å and 4 Se at 2.33 (×2), 2.78 and 2.96 Å. Of the host's atoms, these have drawn apart: Se–W from 2.53 to 3.53 Å and Se–W from 2.53 to 3.54 Å."}, {"method": "r²SCAN+rVV10, roughly, in the small cell", "above_the_lowest_eV": 0.2, "net_spin_μB": 0, "structure": "One W lies in the sheet's middle plane, in a hollow, with 1 Ru at 2.30 Å, 6 Se at 2.48 (×2), 2.65 (×2) and 2.77 (×2) Å and 4 W at 2.52, 2.56, 3.59 and 3.81 Å. One Ru lies 1.17 Å sideways from a site of W, with 4 W at 2.30, 2.59 (×2) and 3.49 Å and 6 Se at 2.40 (×2), 2.57 (×2) and 3.11 (×2) Å. From it, that site's other neighbours are 2 Se at 3.68 Å. Of the host's atoms, these have drawn together: W–W from 3.30 to 2.94 Å."}, {"method": "r²SCAN+rVV10, roughly, in the small cell", "above_the_lowest_eV": 0.32, "net_spin_μB": 0, "structure": "One W lies 0.31 Å from the sheet's middle plane, in a hollow, with 1 Ru at 2.29 Å, 6 Se at 2.49 (×2), 2.67, 2.69, 2.74 and 2.77 Å and 4 W at 2.52 (×2), 3.66 and 3.70 Å. One Ru lies 0.62 Å along the normal and 0.57 Å sideways from a site of W, with 5 W at 2.29, 2.84, 2.89, 3.41 and 3.53 Å and 4 Se at 2.37, 2.41, 2.51 and 2.54 Å. From it, that site's other neighbours are 2 Se at 3.59 and 3.62 Å. The sheet bends by 0.2 Å across the cell."}, {"method": "r²SCAN+rVV10, roughly, in the small cell", "above_the_lowest_eV": 0.51, "net_spin_μB": 0, "structure": "One W lies 0.99 Å along the normal and 1.14 Å sideways from a site of W, with 1 Ru at 2.23 Å, 6 Se at 2.41 (×2), 2.76, 3.03, 3.09 and 3.13 Å and 4 W at 2.72 (×2), 3.64 and 3.68 Å. From it, that site's other neighbours are 1 Se at 4.68 Å. One Ru lies 0.51 Å along the normal and 0.44 Å sideways from a site of W, with 5 W at 2.23, 2.93, 2.96, 3.35 and 3.47 Å and 4 Se at 2.42 and 2.45 (×3) Å. The sheet bends by 0.1 Å across the cell."}], "the_same_neutral_atoms_as_another_defect": {"lower_by_eV": {"HSE06": 0.51, "r²SCAN+rVV10": 0.64}, "method": "HSE06", "net_spin_μB": 2, "structure": "One Se lies 1.93 Å outwards from a site of Se, with 1 Ru at 2.22 Å. From it, that site's other neighbours are 3 W at 4.16 Å. One Ru lies 0.29 Å inwards from a site of Se, with 2 Se at 2.22 and 2.81 Å and 3 W at 2.51 Å."}, "run_times": ["r²SCAN+rVV10 single point in our DFT code (48 atoms): 18 s on 4 vCPUs (AMD EPYC).", "r²SCAN+rVV10 rough relaxations of the search, up to eight in turn, in our DFT code, 22 runs (49 atoms): 44 to 1,658 s each on 4 vCPUs (AMD EPYC 9755).", "relaxations with a learned potential, and not DFT (49 atoms): 5 s on one shared H100.", "relaxations with the learned potential PET-MAD, and not DFT (49 atoms): 97 s on 16 vCPUs (Intel Xeon).", "r²SCAN+rVV10 single point in our DFT code, 7 runs (108 to 109 atoms): 36 to 154 s each on 16 vCPUs (AMD EPYC, AMD EPYC 9755, Intel Xeon 6975P-C).", "r²SCAN+rVV10 relaxation in our DFT code, 18 runs (109 atoms): 120 to 327 s each on 16 vCPUs (AMD EPYC 9755, Intel Xeon 6975P-C).", "HSE06 single point in our DFT code (108 atoms): 14 s on one H200.", "HSE06 relaxation in our DFT code, 19 runs (109 atoms): 14 to 46 s each on one H100.", "r²SCAN+rVV10 search for a lower electronic state in our DFT code, 8 runs (109 atoms): 351 to 742 s each on 16 vCPUs (AMD EPYC 9755, Intel Xeon 6975P-C).", "HSE06 search for a lower electronic state in our DFT code, 8 runs (109 atoms): 40 to 86 s each on one H100.", "screened hybrid single point in our DFT code (108 atoms): 24 s on one H100.", "screened hybrid single point with a search for a lower electronic state in our DFT code, 5 runs (109 atoms): 49 to 114 s each on one H100.", "rev-vdW-DF2 single point in our DFT code (108 atoms): 27 s on 16 vCPUs (AMD EPYC).", "rev-vdW-DF2 relaxation with a search for a lower electronic state in our DFT code, 5 runs (109 atoms): 100 to 382 s each on 16 vCPUs (AMD EPYC 9755, Intel Xeon 6975P-C).", "r²SCAN+rVV10 spin–orbit single point in our DFT code (108 atoms): 14 s on one H100.", "r²SCAN+rVV10 spin–orbit single point with a search for a lower electronic state in our DFT code, 5 runs (109 atoms): 20 to 42 s each on one H100."]}